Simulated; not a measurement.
{"formula": "La3Pd2Sn7", "space_group": "Cmmm", "property": "optical response and colour of a metal", "method": {"name": "r²SCAN", "program": "dft", "known_error": "In our tests on 21 metals, its reflectance near 633 nm missed the measured one by 4 percentage points in the median, but by 19 to 28 in copper, TiN and AuAl₂, and in an earlier test by 38 in VN."}, "notes": ["The spectrum is that of independent particles, without local fields or spin–orbit coupling. The free electrons' damping isn't calculated, but taken as 0.1 eV. The transitions between bands are smeared by 0.1 eV, and their lifetimes, which would smooth peaks and dips, are left out.", "A reflectance is a flat surface's at normal incidence, and the colour is that of its mirror reflection in daylight. They and ε are means over polarisations. The film is free-standing and has that mean ε, and the sunlight is AM1.5G. The sphere is far smaller than the wavelength, and a value for a range is a mean over photon energy.", "r²SCAN misplaces the f levels of La, so the transitions from or to them are unreliable.", "The lowest plasmon is taken as the first energy at which ε₁ rises through zero with an ε₂ under 2, or under 5 if that zero is sharp. The strongest peak of energy loss can lie far higher. Over 8 eV ε₁ often grazes zero, so the plasmon can be many eV wide, and another zero could have counted. Its energy hasn't been tested against measurement."], "values": {"unscreened_plasma_energy_of_free_electrons_eV": 3.38, "least_unscreened_plasma_energy_over_polarisations_eV": 2.28, "polarisation_of_plasmon_and_onset": "along a", "lowest_plasmon_eV": 12.63, "interband_onset_eV": null, "reflectance_percent": {"450 nm": 56, "550 nm": 55, "633 nm": 57, "650 nm": 58}, "permittivity_at_633_nm": {"ε1": -2.6, "ε2": 20}, "interband_ε2": {"0.5 eV": 61, "0.75 eV": 45, "1 eV": 44, "1.25 eV": 37, "1.5 eV": 29, "2 eV": 20, "3 eV": 15, "5 eV": 7.6}, "plasmonic_quality_−ε1/ε2_at_633_nm": 0.13, "colour_CIELAB": {"L*": 79, "a*": 1, "b*": 0, "C*": 1}, "sunlight_absorbed_by_an_opaque_piece_percent": 39, "daylight_through_a_10_nm_film_percent": 23, "width_of_hyperbolic_range_eV": 0.0, "absorption_of_a_small_sphere_in_water_um2_per_um3": {"400 to 700 nm": 15, "700 to 1350 nm": 4.5}, "mean_interband_ε2_from_800_to_2500_nm": 42}, "structure": {"cell": {"a": 4.698, "b": 28.42, "c": 4.694}, "sites": [["La", "2a", 0, 0, 0], ["La", "4j", 0, 0.3171, 0.5], ["Pd", "4i", 0, 0.1298, 0], ["Sn", "2c", 0.5, 0, 0.5], ["Sn", "4i", 0, 0.2214, 0], ["Sn", "4i", 0, 0.4136, 0], ["Sn", "4j", 0, 0.086, 0.5]], "relaxed_in": "r²SCAN", "starting_structure": "a calculated one from the Alexandria database"}, "ground_state": {"method": "r²SCAN", "program": "dft", "energy_above_hull_meV_per_atom": 10, "magnetic_order": "none"}, "notes_on_the_results": {"notes": ["The free electrons' plasma energy is 3.38 eV (4.2 along a, 2.3 along b and 3.4 along c). The plasmon is given for light polarised along a, where the crystal conducts best. With the transitions between bands, the lowest plasmon lies at 12.63 eV, where that polarisation's ε₁ rises through zero and ε₂, with the free electrons' part, is 0.47.", "For light polarised along a, the ε₂ of the transitions between bands is already over 1 at 0.3 eV, the lowest energy that is looked at, so no onset is given. A clear window, in which it stays under 1 just above the plasmon, is looked for only where the plasmon lies under 5 eV.", "At 633 nm, by axis, ε is −3.7 + 20i along a, 1.2 + 24i along b and −5.3 + 18i along c. Depending on the polarisation, it reflects 57% along a, 56% along b and 58% along c, a contrast of 2 points.", "The absorption of a small sphere of it in water has no strong, clear peak between 0.5 and 5 eV, but rises to 69 μm² per μm³ by 5 eV. The sphere's plasmon needs ε₁ near −3.5 and a small ε₂.", "From 0.3 eV, the lowest energy that is looked at, to 1.33 eV, ε₁ is negative for one polarisation and positive for another, and that is the widest of several such stretches. But to count as hyperbolic it has to be larger in size than ε₂ in both, and no such range is 0.05 eV wide. Within that stretch it comes nearest at 0.79 eV, where ε is −14 + 46i along a, 13 + 46i along b and −6.0 + 49i along c."]}, "run_times": {"this_property": ["r²SCAN single point with independent-particle optics (12 atoms, 243 k-points, 217 bands, k·p interpolation between the k-points): 3.8 min on 4 vCPUs (AMD EPYC)."]}}